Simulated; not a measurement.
{"formula": "AgBiTe2", "space_group": "R-3m", "property": "Seebeck coefficient against doping and temperature", "of": {"carriers": "electrons"}, "method": {"name": "Boltzmann equation at a constant relaxation time, on HSE06's bands with spin–orbit coupling, as our own script fitted them to its levels and r²SCAN's", "program": "The DFT code and BoltzTraP2 26.3.1", "known_error": "In our tests on five undoped semimetals at 300 K, it had the wrong sign in two, and missed the measured coefficients by 8 to 79 μV/K, while it gave another, Fe₂VAl, a false gap of about 1 eV. In later tests with the DFT code on ScAs and WSi₂, whose bands overlap by over 1 eV, it had the right signs, and missed their small coefficients by up to 7 μV/K. In our tests on 16 doped crystals with gaps under 1 eV in r²SCAN, it missed 66 measured coefficients by 20 μV/K in the median, and nine in ten by under 70."}, "notes": ["BoltzTraP2 interpolated the bands from 774 k-points that symmetry leaves distinct, and misses further points near the edges by about 2 meV.", "Each mass is that of one parabolic band with as many electrons and the same conductivity or Seebeck coefficient. Those are of the electrons alone, and count the undoped crystal's own among them.", "The values without an axis are for grains of all orientations side by side.", "While one sign of carrier conducts, the coefficient depends on how the relaxation time changes with energy, and not on its length. The second set of values has scattering in proportion to the density of states, which in doped crystals missed measurements by more, nearly always falling short, and sometimes had the wrong sign.", "The highest power factor is sought among the dopings of 10¹⁷ to 10²¹ per cm³ that give the coefficient the carriers' own sign, and leave the Fermi level within 0.5 eV of the gap.", "Doping only moves the Fermi level in the static crystal's bands, which is crude at 10²¹ per cm³. Phonon drag and polarons are left out, and whether the crystal can be so doped or so heated isn't calculated.", "The remaining notes are on the crystal's structure and ground state.", "r²SCAN+rVV10 puts Cu's and Ag's filled d levels too high, so such a compound's gap is typically 0.6 to 1.1 eV too narrow, and can close."], "caution": "Some of these results are doubtful; see the notes after them.", "values": {"net_doping_per_cm3": [1e+18, 1e+19, 1e+20, 1e+21], "seebeck_coefficient_microvolt_per_K": {"300 K": [-177, -282, -120, -41], "600 K": [15, -63, -188, -77], "900 K": [21, 2, -133, -106]}, "seebeck_coefficient_with_scattering_by_density_of_states_microvolt_per_K": {"300 K": [-160, -218, -74, -21], "600 K": [-59, -101, -125, -39], "900 K": [-46, -56, -109, -57]}, "seebeck_coefficient_by_axis_microvolt_per_K": {"a": {"300 K": [-173, -279, -119, -41], "600 K": [22, -57, -188, -77], "900 K": [27, 8, -130, -106]}, "c": {"300 K": [-186, -286, -120, -41], "600 K": [2, -74, -188, -77], "900 K": [8, -10, -139, -108]}}, "conductivity_over_relaxation_time_1e18_per_ohm_m_s": {"300 K": [0.32, 1.6, 15, 110], "600 K": [4.3, 4.5, 14, 100], "900 K": [14, 14, 18, 100]}, "conductivity_over_relaxation_time_by_axis_1e18_per_ohm_m_s": {"a": {"300 K": [0.32, 1.5, 14, 110], "600 K": [4.3, 4.5, 13, 100], "900 K": [14, 14, 18, 100]}, "c": {"300 K": [0.33, 1.6, 15, 110], "600 K": [4.4, 4.7, 14, 110], "900 K": [14, 14, 19, 110]}}, "undoped_seebeck_coefficient_microvolt_per_K": {"300 K": 15, "600 K": 24, "900 K": 23}, "undoped_seebeck_coefficient_with_scattering_by_density_of_states_microvolt_per_K": {"300 K": -16, "600 K": -53, "900 K": -45}, "undoped_seebeck_coefficient_by_axis_microvolt_per_K": {"a": {"300 K": 19, "600 K": 31, "900 K": 29}, "c": {"300 K": 5, "600 K": 11, "900 K": 10}}, "undoped_conductivity_over_relaxation_time_1e18_per_ohm_m_s": {"300 K": 0.28, "600 K": 4.3, "900 K": 14}, "undoped_conductivity_over_relaxation_time_by_axis_1e18_per_ohm_m_s": {"a": {"300 K": 0.28, "600 K": 4.3, "900 K": 14}, "c": {"300 K": 0.29, "600 K": 4.4, "900 K": 14}}, "undoped_carriers_of_each_sign_per_cm3": {"300 K": 9.1e+17, "600 K": 1.6e+19, "900 K": 5.8e+19}, "fermi_level_above_the_conduction_band_bottom_eV": {"300 K": [-0.06, -0.01, 0.08, 0.3], "600 K": [-0.06, -0.05, 0.05, 0.29], "900 K": [-0.05, -0.05, 0.01, 0.27]}, "conductivity_mass_in_electron_masses": {"300 K": [0.18, 0.18, 0.19, 0.26], "600 K": [0.2, 0.2, 0.21, 0.27], "900 K": [0.23, 0.23, 0.23, 0.28]}, "seebeck_mass_in_electron_masses": {"300 K": [0.94, 0.94, 0.97, 1.4], "600 K": [1.0, 1.0, 1.1, 1.3], "900 K": [1.1, 1.1, 1.2, 1.3]}, "highest_power_factor_over_relaxation_time_1e10_W_per_m_K2_s": {"300 K": 21, "600 K": 66, "900 K": 120}, "doping_at_that_power_factor_per_cm3": {"300 K": 8e+19, "600 K": 5e+20, "900 K": 8e+20}, "seebeck_coefficient_at_that_power_factor_microvolt_per_K": {"300 K": -131, "600 K": -105, "900 K": -120}, "gap_of_these_bands_eV": 0.15}, "structure": {"cell": {"a": 4.382, "c": 20.952}, "sites": [["Ag", "3a", 0, 0, 0], ["Bi", "3b", 0, 0, 0.5], ["Te", "6c", 0, 0, 0.2559]], "relaxed_in": "r²SCAN+rVV10", "starting_structure": "a calculated one from the Materials Project"}, "ground_state": {"method": "r²SCAN+rVV10", "program": "dft", "energy_above_hull_meV_per_atom": 13, "magnetic_order": "none"}, "notes_on_the_results": {"notes": ["The bands are r²SCAN's, corrected by a fit to HSE06's own levels at 54 k-points. Near the edges the fit misses a point that is left out of it by about 7 meV, on average.", "The bands have a gap of 0.15 eV, against an overlap of 0.03 eV in r²SCAN with spin–orbit coupling.", "Within 0.3 eV of their bottom, the conduction bands have minima at Γ (one valley), at the zone-boundary point k = (0.5, 0, 0.5) (3 valleys, 0.01 eV higher), at a point near k = (0.23, 0.23, 1.5) (6 valleys, 0.02 eV higher) and at the zone-boundary point k = (0, 0, 1.5) (one valley, 0.14 eV higher). Here k is in the reciprocal axes of the conventional cell. Valleys with a barrier of under 15 meV between them count as one.", "If the real crystal has a gap, even HSE06 may leave it too narrow or closed, since the structure was relaxed without one, which can move the bonds that set it.", "The undoped crystal's own electrons and holes change the coefficient by 10 μV/K or more up to 10¹⁸ per cm³ at 300 K, up to 10²⁰ at 600 K and up to 10²⁰ at 900 K, and the second set's often at heavier doping and lower temperature too. Those values, of which some even have their sign reversed, hang on the gap, and on giving electrons and holes the same relaxation time.", "The undoped values hang on the gap, and the coefficient above all on the assumption that electrons and holes have the same relaxation time. At 300, 600 and 900 K the two sets disagree even in its sign, so the bands alone don't settle it.", "The remaining notes are on the crystal's structure and ground state.", "Learned potentials relaxed some other structures of this formula and put them higher, and DFT didn't calculate them, so one may still be lower."]}, "run_times": {"this_property": ["r²SCAN single point, 3 runs (4 atoms): from 5 s (108 k-points) to 11 s (2,048 k-points) on 4 vCPUs, summing to 22 s.", "r²SCAN single point with band energies, 3 runs (4 atoms, 392 k-points): from 5 s (bands at 39 k-points) to 26 s (bands at 213 k-points) on 4 vCPUs, summing to 37 s.", "r²SCAN+SOC single point with band energies, 11 runs (4 atoms, 500 k-points): from 9 s (bands at 24 k-points) to 19 s (bands at 129 k-points) on 16 vCPUs (AMD EPYC), summing to 2.4 min.", "Gaussian-process model of a hybrid's correction to the bands, 3 runs: 2 s each on 4 vCPUs (AMD EPYC), summing to 6 s.", "HSE06+SOC single point with band energies, 2 runs (4 atoms, 49 k-points, light settings): 49 s (bands at 20 k-points) and 66 s (bands at 26 k-points) on 16 vCPUs (AMD EPYC).", "BoltzTraP2, band interpolation and Boltzmann transport (4 atoms, 4 bands, 774 irreducible k-points): 31 s on 4 vCPUs (AMD EPYC).", "BoltzTraP2, band interpolation and search for valleys (4 atoms, 4 bands, 774 irreducible k-points): 32 s on 4 vCPUs (AMD EPYC).", "Together these used 78 vCPU-minutes."]}}